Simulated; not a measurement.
{"formula": "SrGd0.5Y1.5O4", "space_group": "Pnma", "property": "random alloy", "of": {"alloy": "Sr(Gd1-xYx)2O4", "x": 0.75}, "method": {"name": "r²SCAN on a special quasirandom cell of 56 atoms, at 0 K and without the entropy of mixing; the gap is HSE06's without spin–orbit coupling, from that cell's highest filled level to its lowest empty one", "program": "The DFT code, and icet 4.0 for the arrangement", "known_error": "In our tests on crystals other than halides to which it gave 4 to 6 eV, HSE06 missed 14 measured band gaps by 0.4 eV on average, nearly always too narrow, and 28 edges of absorption by as much, either way."}, "notes": ["The gap is that of one small arrangement, whose outermost levels may lie on a few atoms, so it can differ in a larger cell.", "r²SCAN can choose the wrong magnetic order for an end member, or give one to a crystal that really has none.", "The cell holds only 4 Gd atoms, so it is a rough stand-in for a random alloy.", "The distances are means over each shared site's 6 nearest atoms.", "Gd is spread evenly over 2 kinds of site, though real atoms may prefer one."], "values": {"band_gap_eV": 5.24, "mixing_energy_meV_per_atom": 0.8, "interaction_parameter_eV_per_shared_site": 0.015, "formation_energy_eV_per_atom": -3.596, "net_spin_moment_μB_per_atom": 0.0, "mean_sizes_of_spin_moments_in_atomic_spheres_μB": {"Gd": 6.84}, "density_g_per_cm3": 5.85, "volume_Å3_per_atom": 14.75, "volume_above_vegards_law_percent": 0.0, "mean_nearest_neighbour_distances_Å": {"Gd–O": 2.32, "Y–O": 2.29}}, "structure": {"cell": {"a": 10.092, "b": 3.424, "c": 11.954}, "sites": [["Sr", "4c", 0.2523, 0.25, 0.1493], [{"Gd": 0.25, "Y": 0.75}, "4c", 0.4219, 0.25, 0.388], [{"Gd": 0.25, "Y": 0.75}, "4c", 0.4235, 0.25, 0.889], ["O", "4c", 0.0134, 0.25, 0.2839], ["O", "4c", 0.1267, 0.25, 0.5197], ["O", "4c", 0.212, 0.25, 0.8237], ["O", "4c", 0.4254, 0.25, 0.5778]], "relaxed_in": "r²SCAN", "starting_structure": "one between the relaxed SrGd2O4 and SrY2O4, both begun in the structure of SrGd2O4, which is a measured one from the Crystallography Open Database"}, "ground_state": {"method": "r²SCAN", "program": "dft", "energy_above_hull_meV_per_atom": 1}, "notes_on_the_results": {"notes": ["The cell's spins were started in the antiferromagnetic order that was found for SrGd2O4. No other start was tried, so a lower state may exist, and a real alloy's spins may be disordered. The mixing energy is taken from each end member's own lowest state, which for SrY2O4 has no moments.", "The structure is the supercell's average, in SrGd2O4's symmetry, and the atoms lie up to 0.05 Å from its sites. A learned potential took the relaxation's first steps, and DFT finished it.", "The formation energy is relative to fcc Sr (ferromagnetic in r²SCAN, unlike the real metal; the moments lower that metal by about 8 meV per Sr atom), hcp Y (ferromagnetic in r²SCAN, unlike the real metal; the moments lower that metal by about 40 meV per Y atom), ferromagnetic hcp Gd and O₂ molecules."]}, "run_times": {"this_property": ["The learned potential PET-OMat, first guess at the structure, which DFT may not use (28 atoms): 11 s on 4 vCPUs (AMD EPYC).", "r²SCAN single point, 14 runs (28 atoms, spin-polarised): from 27 s (24 k-points, light settings) to 2.5 min (108 k-points) on 4 vCPUs, summing to 11 min.", "r²SCAN single point, 44 runs (spin-polarised): from 8 s (28 atoms, 24 k-points, light settings) to 61 s (28 atoms, 108 k-points) on 16 vCPUs (AMD EPYC), summing to 11 min.", "r²SCAN relaxation, 2 runs (28 atoms, spin-polarised): 60 s (24 k-points, 5 steps) and 76 s (20 k-points, 6 steps) on 4 vCPUs (Intel Xeon 6975P-C).", "r²SCAN single point with band energies (28 atoms, 108 k-points, bands at 52 k-points, spin-polarised): 5.4 min on 4 vCPUs (Intel Xeon 6975P-C).", "r²SCAN single point with band energies (28 atoms, 108 k-points, bands at 4 k-points, spin-polarised): 36 s on 16 vCPUs (AMD EPYC).", "The learned potential PET-MAD, first guess at the structure, which DFT may not use (28 atoms): 17 s on 4 vCPUs (AMD EPYC).", "r²SCAN single point (28 atoms, 24 k-points, spin-polarised): 30 s on 4 vCPUs (AMD EPYC).", "r²SCAN single point, 2 runs: 12 s (28 atoms, 96 k-points) and 2.3 min (56 atoms, 54 k-points, spin-polarised) on 16 vCPUs (AMD EPYC).", "r²SCAN relaxation, 2 runs: 12 s (28 atoms, 24 k-points, 5 steps) and 75 s (56 atoms, 16 k-points, spin-polarised, 4 steps) on 16 vCPUs (AMD EPYC).", "r²SCAN single point with band energies, 3 runs: from 12 s (28 atoms, 24 k-points, bands at 66 k-points) to 4.8 min (56 atoms, 54 k-points, bands at 85 k-points, spin-polarised) on 16 vCPUs (AMD EPYC), summing to 7.4 min.", "r²SCAN single point with band energies (28 atoms, 24 k-points, bands at 4 k-points): 20 s on 4 vCPUs (AMD EPYC).", "The learned potential PET-OMat, relaxations of the shaken end members, with the choice of their supercell (56 atoms): 38 s on 4 vCPUs (AMD EPYC).", "icet and the learned potential PET-OMat, search for a special quasirandom structure, and its relaxation to start DFT from (56 atoms): 44 s on 4 vCPUs (AMD EPYC).", "HSE06 single point (56 atoms, 6 k-points, spin-polarised): 73 s on 32 vCPUs (AMD EPYC).", "Together these used 8.2 vCPU-hours.", "Its runs, timed or not, include those on its pure end members."]}}